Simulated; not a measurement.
{"formula": "Ca4Bi2O", "space_group": "I4/mmm", "property": "point defect", "of": {"defect": "Tm on Ca's site", "site": ["Ca", "4c", 0, 0.5, 0]}, "method": {"name": "r²SCAN+rVV10 supercell at one k-point, searched from several starting structures in PBEsol, relaxed in VASP, given its energies by single points in our DFT code, corrected for its size, and set against HSE06's band edges, with the 4f electrons of Tm held in the core, as many as Tm³⁺ has", "program": "VASP 6.6.1 for the supercells' structures, with our DFT code for their energies, our DFT code for the band edges and the permittivity, and pydefect 0.10.1 for the correction", "known_error": "This sort of defect wasn't checked systematically, but donors' levels deeper than 0.1 eV were 0.4 eV from measured ones on average, and anion vacancies' 0.6 eV; any level at which the 4f shell of Tm gains or loses an electron is missing, and so is any charge that needs one; formation energies were 0.5 eV off for Schottky and Frenkel pairs, nearly all in halides, and a like calculation of neutral oxygen vacancies was 0.8 eV off. All those tests but the oxygen vacancies' had VASP's energies for the supercells, and not our DFT code's. The cells weren't relaxed again in our DFT code, which would usually change the energies only slightly."}, "notes": ["Charges from +1 to −1 were calculated, in a supercell of 49 atoms whose images lie 10.5 Å apart. There, at one mean-value k-point, away from Γ, VASP relaxed seven defect structures with PBEsol, and then, with r²SCAN+rVV10, the best at each charge that the defect held. A relaxation stops, often at its first step in the second functional, once it is predicted to gain under 4 meV more in the first or 8 meV in the second, and that gain is counted. One that runs out of steps may have up to 50 meV left. The size correction (after Kumagai and Oba) uses a static permittivity of 18 to 44 by axis. Of two sites it is on the one that is lowest at a charge of +1, by 0.37 eV in PBEsol. Its other charges were started only there, and on another site its levels may differ.", "Only the nearest neighbours are listed, so longer bonds may be left out.", "The remaining notes are on the crystal's structure and ground state.", "Without spin–orbit coupling, the gap in r²SCAN+rVV10 of a compound of Pb, Bi or Po can be far wider than the real one, as it is in PbTe and Bi₂Te₃.", "With spin–orbit coupling a gap in r²SCAN+rVV10 is usually too narrow, so it needn't be nearer the real one than the gap without."], "caution": "Some of these results are doubtful; see the notes after them.", "structure": {"cell": {"a": 4.715, "c": 16.432}, "sites": [["Ca", "4c", 0, 0.5, 0], ["Ca", "4e", 0, 0, 0.1632], ["Bi", "4e", 0, 0, 0.3594], ["O", "2a", 0, 0, 0]], "relaxed_in": "r²SCAN+rVV10", "starting_structure": "a calculated one from the Materials Project"}, "values": {"host_band_gap_eV": 1.43, "stable_charges": [1, 0], "further_charges_may_be_stable": true, "transition_levels": [{"charges": "+1/0", "above_valence_band_eV": 1.42, "below_conduction_band_eV": 0.01, "kind": "shallow donor"}], "formation_energy_with_fermi_level_at_valence_band_top_eV": {"+1": -0.68, "0": 0.74}, "formation_energy_with_fermi_level_in_mid_gap_eV": 0.04, "growth_for_these_energies": {"favours_the_defect": "most", "chemical_potentials_from_elements_at_0_K_eV": {"Tm": -0.18, "Ca": -0.05}, "in_equilibrium_with": ["solid Ca₅Bi₃ from the Materials Project", "solid Tm₂O₃ from the Materials Project"]}}, "ground_state": {"method": "r²SCAN+rVV10", "program": "our DFT code", "energy_above_hull_meV_per_atom": 0, "magnetic_order": "none"}, "notes_on_the_results": {"notes": ["Aligned by the mean electrostatic potential, HSE06's valence-band top lies 0.15 eV below r²SCAN+rVV10's, and its conduction-band bottom 0.16 eV above r²SCAN+rVV10's, whose gap is 1.11 eV with the supercell's settings. These values leave out spin–orbit coupling, which narrows the ground state's gap by 0.52 eV. Unless it is said below, a deep level stays put while those edges move, so its depth changes by that edge's shift.", "The formation energies and levels are from single points in our DFT code with r²SCAN+rVV10, at the same k-point, on the structures that VASP relaxed: the perfect cell's and the defect's at a charge of +1. The elements' energies are our DFT code's too, as the chemical potentials are. The structures, the spins, the orbitals that decide which states count and the band masses are VASP's. So are r²SCAN's own gap and band edges above. Our DFT code holds the 4f electrons of Tm in the core too, with an f projector that was set by agreement with VASP.", "The level (+1/0) is shallow: no deeper state of its electron was found by a search that began in PBEsol, and a hydrogen-like model with a calculated band mass of 0.26 free-electron masses binds it by under 0.01 eV.", "At a charge of +1, it has 2 O at 2.23 Å and 4 Bi at 3.25 Å, where Ca had 2 O at 2.36 Å and 4 Bi at 3.30 Å.", "The 4f electrons of Tm are held in the core, so any band edge, level or trapping that they would bring is left out. At a charge of −1 the extra electrons spread widely from each of the search's usual starting structures that settled in PBEsol, whose conduction band lies too low. So two distorted starting structures were relaxed again at a k-point where that band lies 0.38 eV higher. None gave a settled structure with those electrons localised in the gap. A DX centre isn't ruled out.", "O₂ is taken as no richer than at 1000 K and 1 bar, and all else is at 0 K. With the Fermi level less than 0.68 eV above the valence-band top its energy is below zero, so it would form until it had pushed the Fermi level back."]}, "run_times": {"this_property": ["Our DFT code, r²SCAN single point, 2 runs (7 atoms): 5 s (75 k-points) and 6 s (243 k-points) on 4 vCPUs (AMD EPYC).", "Our DFT code, r²SCAN single point with band energies, 4 runs (7 atoms): from 5 s (75 k-points, bands at 12 k-points) to 8 s (75 k-points, bands at 39 k-points) on 4 vCPUs (AMD EPYC), summing to 25 s.", "Our DFT code, HSE06 single point with band energies (7 atoms, 147 k-points, bands at 3 k-points): 61 s on 16 vCPUs (AMD EPYC).", "Our DFT code, r²SCAN DFPT Γ-point phonons, permittivity and Born charges with their ground state (7 atoms, 147 k-points, 1,176-point k-mesh for the density and further k-points of its own for the field's response): 82 s on 16 vCPUs (AMD EPYC).", "Our DFT code, r²SCAN DFPT Γ-point phonons with their ground state (7 atoms, 512 k-points): 41 s on 16 vCPUs (AMD EPYC).", "pydefect, finite-size charge corrections, 7 runs: 2 to 3 s each on 4 vCPUs (AMD EPYC), summing to 17 s.", "Our DFT code, r²SCAN+rVV10 single point (49 atoms, 1 k-point, charged cell): 27 s on 16 vCPUs (Intel Xeon).", "Our DFT code, r²SCAN+rVV10 single point (49 atoms, 1 k-point): 97 s on 4 vCPUs (Intel Xeon).", "Our DFT code, r²SCAN+rVV10 single point with band energies (7 atoms, 147 k-points, bands at 4 k-points): 33 s on 4 vCPUs (Intel Xeon).", "Its runs, timed or not, include those on the perfect crystal, and any on an element, but not those behind its hull of competing phases."]}}